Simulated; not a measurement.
{"film": "amorphous Ta₂O₅", "gas": "H₂S", "bond": "Ta–O", "reaction": "Ta–O + H₂S → Ta–SH + H–O", "method": "Plane-wave PAW DFT in VASP 6.6.1, at Γ, in fixed periodic cells with one molecule and no spin. The learned potential PET-MAD, with D3(BJ), proposed paths from each bond's roomiest sides, chose the bonds that DFT repeats, and chose the optimiser's steps. r²SCAN+rVV10 converged every minimum and saddle on its own forces at 400 eV, and relaxed down both sides of each saddle. Vibrations, and the energies that an outcome or a doubt quotes, are also at those settings. The other energies are single points at those structures, at 600 eV and with harder PAW datasets for most non-metals, in r²SCAN+rVV10, r²SCAN, rev-vdW-DF2 and PBE0-D3(BJ), of which the last three may prefer other structures. The top and the products were also tried as a triplet and with opposed spins, in r²SCAN+rVV10.", "cells": "The film is modelled by 6 periodic cells, with no surface, which were chosen from 8 for a low energy and a wide gap. First the learned potential PET-MAD-S 1.6 quenched them from the melt at a median of about 70 K/ps, with springs to keep hot anions from pairing. r²SCAN, in an earlier build of our DFT code, then aged each by keeping whichever of over 100 local disturbances lowered it, and r²SCAN+rVV10 relaxed it to zero stress. This record uses 3 of them, with their atoms relaxed again in VASP.", "atoms_in_a_cell": {"O": 75, "Ta": 30}, "check_against_measurements": "These reactions missed our check against the literature, which is thin, and covers only H₂O and H₂ at Si–O, Ge–O, Si–Si and Si–N. With zero-point energies, r²SCAN+rVV10's lowest energies of reaction were 0.5 to 1.6 eV under four measured enthalpies, in silica, a sodium silicate and amorphous silicon, with one sign right. That mean error of 1.1 eV, or 530% of their size, misses both our first mark of 35% and the looser 0.3 eV that replaced it. Looking afterwards, we found each measured value between our lowest and typical ones, so these quickly made cells' most strained bonds are probably weaker than those that such measurements see. Only two of three measured orders were right, as H₂ came out harder to free from silicon than from its nitride. Two barriers met their mark of 25% on average, which says little: H₂'s release from silicon was 36% too high, and SiO₂'s typical barrier for H₂O matched a value that a model only extrapolates from the growth of cracks.", "known_errors": "In 14 such reactions of small molecules, all four functionals put the top too low against CCSD(T), by 0.16 to 0.23 eV on average (12 to 18%). So their agreement doesn't bound the error, and a rate may be 10³ to 10⁴ times too high at 25 °C, though tunnelling would raise the true one. Their energies of reaction were 0.03 to 0.05 eV off (4 to 8%). At 26 bonds in films, none of them a sulphide or selenide, our second DFT code agreed in r²SCAN+rVV10 to about 0.01 eV (1 to 2%). So did a 2×2×2 mesh, but for In₂O₃ and silicon's Si–Si, where it was 0.05 to 0.08 eV higher (3 to 13%). The search can miss the molecule's lowest pose near a bond, which leaves a barrier too low. The rest is by the learned potential. In a cell twice as wide, tops moved by 0.05 eV on average (3%) and products by 0.08 eV (13%), mostly down. The choice of random bonds leaves a typical value unsure by about 0.2 eV (11% of a top, and 27% of an energy of reaction), and a lowest value depends on these cells' few most strained bonds. The search is less sure in a film with a metal. In three of six such cases, twice the effort found a top or products 0.3 to 0.4 eV lower (about half the lowest values' mean size). It moved medians by up to 0.4 eV (45% of their mean size) for H₂O, and by up to 1.9 eV (160%) for HBr in Al₂O₃, so a large molecule's typical values in a dense film mean little.", "definitions": "The molecule H–Y splits across one of the film's bonds M–X, to give M–Y and X–H. Here M is Ta, X is O, and Y is the molecule's S. At a metal, Y usually ends among several cations, of which M is only one and needn't be the nearest, so a film's different bonds can give much the same products. Energies over the free gas include the strain of making room in a cell of fixed volume, which a surface would spare, and which can outweigh the bonds' own energies in a dense film or for a large molecule. The molecule reacts alone, inside the film. A second molecule, a surface, a charge or a radical can lower the barrier greatly. Other reactions, as where H goes to an atom that isn't bonded to M, weren't searched, and may be easier or end lower. These products too may lie lower once they have moved further apart. The top is the path's highest saddle, and the barrier counts from the lowest minimum found before it, which is usually the intact molecule near the bond or bound to M. Its way through the film to that minimum isn't included, and may be the slower step. The potential also proposed other forms of the molecule and of the products near the path's two ends, and the ways between those and the path weren't followed. The energy of reaction is that of the products' lowest form found. Where the film relaxed lower once the gas was taken away, energies count from that. Rates are for one bond, by harmonic transition-state theory, with no tunnelling or back reaction. Only the molecule, M, X and X's own H vibrate, none more softly than 60 cm⁻¹. A prefactor goes with the barrier as given, and so holds the zero-point term. The rate at 1 bar is the rate once there times the chance that a molecule is there, in equilibrium with an ideal gas, and free energies have each gas at 1 bar. The film needn't last at these temperatures.", "search": "The cells have 522 such bonds. The potential searched 24 at random, and 24 more whose tops or products were their cell's lowest in a quicker look at the rest. At the random ones it found a saddle at 15, no path at 3, products that didn't last at 3, other bonds reacting too or instead at 2 and the molecule splitting at another bond first at 1. Those counts aren't DFT's.", "summary_eV": {"the lowest top over the free gas": {"r²SCAN+rVV10": 0.74, "r²SCAN": 1.21, "rev-vdW-DF2": 0.87, "PBE0-D3(BJ)": 0.69, "note": "Of the 6 bonds studied, the molecule gives products that would hardly last at 1 and splits at another bond first at 1. M and X stay bonded. The path's own end is only 0.14 eV under its top, so the way on to the products' lowest form may pass higher."}, "the barrier at the bond with the lowest top": {"r²SCAN+rVV10": 0.81, "r²SCAN": 0.81, "rev-vdW-DF2": 0.85, "PBE0-D3(BJ)": 0.78, "note": "Of the 6 bonds studied, the molecule gives products that would hardly last at 1 and splits at another bond first at 1. M and X stay bonded. The path's own end is only 0.14 eV under its top, so the way on to the products' lowest form may pass higher."}, "the lowest energy of reaction": {"r²SCAN+rVV10": -0.15, "r²SCAN": 0.32, "rev-vdW-DF2": 0.01, "PBE0-D3(BJ)": -0.19, "note": "M and X stay bonded."}, "a typical top over the free gas": {"r²SCAN+rVV10": 2.35, "r²SCAN": 2.8, "rev-vdW-DF2": 2.41, "PBE0-D3(BJ)": 2.32, "note": "It's over 2 bonds. The potential found a path of this reaction's own at only 15 of 24 random bonds. Of the 3 typical bonds studied, the molecule splits at another bond first at 1. M and X stay bonded at 2 of them."}, "a typical barrier": {"note": "None is given at a metal, where it would mostly measure dragging a bound molecule from another cation to a crowded bond."}, "a typical energy of reaction": {"r²SCAN+rVV10": 1.27, "r²SCAN": 1.73, "rev-vdW-DF2": 1.39, "PBE0-D3(BJ)": 1.2, "note": "It's over 3 bonds. The potential found a path of this reaction's own at only 15 of 24 random bonds. M and X stay bonded at 3 of them."}}, "methods_agree_on": {"the sign of the lowest energy of reaction": false, "the sign of a typical energy of reaction": true, "the order of the bonds' tops": true, "the order of their energies of reaction": true}, "bonds": [{"cell": 1, "atoms_M_and_X": [87, 46], "chosen_for": "a low top", "outcome": "The path has one saddle. With the rest of the film held, the reacting atoms have no unstable vibration at the top, so their softest stands in for it, and any rate is rougher. M and X stay bonded in the products.", "over_the_free_gas_and_the_bare_film_eV": {"before the top": {"r²SCAN+rVV10": -0.07, "r²SCAN": 0.39, "rev-vdW-DF2": 0.03, "PBE0-D3(BJ)": -0.09}, "top": {"r²SCAN+rVV10": 0.69, "r²SCAN": 1.16, "rev-vdW-DF2": 0.8, "PBE0-D3(BJ)": 0.68}, "products": {"r²SCAN+rVV10": 0.68, "r²SCAN": 1.14, "rev-vdW-DF2": 0.8, "PBE0-D3(BJ)": 0.65}}, "barrier_eV": {"r²SCAN+rVV10": 0.76, "r²SCAN": 0.76, "rev-vdW-DF2": 0.77, "PBE0-D3(BJ)": 0.78}, "r²SCAN+rVV10": {"zero-point_energies_to_add_eV": {"before the top": 0.12, "top": 0.06, "products": 0.12}, "bare_film": {"M's_neighbours_Å": "O 1.85, O 1.86, O 1.97, O 1.99, O 2.01", "X's_neighbours_Å": "Ta 2.01, Ta 2.04, Ta 2.11", "angles_at_X_from_M_degrees": [100, 141], "distances_Å": {"M–X": 2.01}, "Bader_charges": {"M": 2.91, "X": -1.26}, "gap_at_Γ_eV": {"r²SCAN+rVV10": 3.7, "PBE0-D3(BJ)": 5.52}}, "before the top": {"distances_Å": {"M–X": 2.05, "M–Y": 2.69, "Y–H": 1.35, "X–H": 2.49}, "Bader_charges": {"M": 2.89, "X": -1.27, "Y": 0.08, "H": 0.03}, "Y's_neighbours_Å": "H 1.35, H 1.35, Ta 2.69", "gap_at_Γ_eV": {"r²SCAN+rVV10": 3.07, "PBE0-D3(BJ)": 4.74}}, "top": {"distances_Å": {"M–X": 2.25, "M–Y": 2.57, "Y–H": 1.65, "X–H": 1.13}, "Bader_charges": {"M": 2.85, "X": -1.3, "Y": -0.36, "H": 0.5}, "gap_at_Γ_eV": {"r²SCAN+rVV10": 2.85, "PBE0-D3(BJ)": 4.45}}, "products": {"distances_Å": {"M–X": 2.27, "M–Y": 2.53, "Y–H": 1.76, "X–H": 1.06}, "Bader_charges": {"M": 2.84, "X": -1.31, "Y": -0.38, "H": 0.57}, "Y's_neighbours_Å": "H 1.34, Ta 2.53", "gap_at_Γ_eV": {"r²SCAN+rVV10": 2.71, "PBE0-D3(BJ)": 4.29}}, "atoms_about_M_at_the_top_Å": "Ta(M) 0.00 0.00 0.00; O 0.40 1.35 -1.23; O -0.79 -1.22 -1.25; O -1.40 0.87 1.00; O 0.21 -1.30 1.47; O(X) 1.76 -1.32 -0.47; H(H) 2.35 -0.47 -0.02; S(Y) 2.24 0.93 0.85; H 2.32 0.23 1.98; Ta 1.45 -2.71 1.19; O -0.18 -3.55 0.03; O 1.17 -3.09 -2.23; Ta 2.85 -2.19 -1.96; O 1.24 3.49 1.94; O 2.32 -1.02 -3.33; O 3.04 -3.34 0.12; O 4.32 -1.08 -1.46; O 3.14 2.10 3.42; O 3.91 3.30 0.90", "rates": {"25 °C": {"log10_prefactor_per_s": 13.5, "log10_rate_once_there_per_s": 0.6, "log10_rate_at_1_bar_per_s": -8.3, "its_range_over_the_methods": [-16.2, -8.1], "free_energy_of_reaction_eV": 1.28}, "400 °C": {"log10_prefactor_per_s": 12.9, "log10_rate_once_there_per_s": 7.2, "log10_rate_at_1_bar_per_s": -1.5, "its_range_over_the_methods": [-4.9, -1.4], "free_energy_of_reaction_eV": 1.94}, "900 °C": {"log10_prefactor_per_s": 12.8, "log10_rate_once_there_per_s": 9.5, "log10_rate_at_1_bar_per_s": 1.1, "its_range_over_the_methods": [-0.9, 1.1], "free_energy_of_reaction_eV": 2.77}}}, "doubts": ["Some of these results are doubtful; see the notes after them."], "notes_on_the_results": {"doubts": ["With the final settings the products lie 0.01 eV under the top, so they would hardly last, and this top doesn't count as the lowest."]}}, {"cell": 1, "atoms_M_and_X": [93, 12], "chosen_for": "a low top", "outcome": "The path has one saddle. The barrier counts from another minimum of the molecule's, which lies 0.11 eV under the path's start. That minimum was found close by in another search, which may not be among these runs. The molecule rests on another atom than M, and the barrier includes its move from there, where it may split more easily. The products' lowest form is 0.11 eV under the path's own end. M and X stay bonded in the products.", "over_the_free_gas_and_the_bare_film_eV": {"before the top": {"r²SCAN+rVV10": -0.07, "r²SCAN": 0.39, "rev-vdW-DF2": 0.03, "PBE0-D3(BJ)": -0.09}, "top": {"r²SCAN+rVV10": 0.74, "r²SCAN": 1.21, "rev-vdW-DF2": 0.87, "PBE0-D3(BJ)": 0.69}, "products": {"r²SCAN+rVV10": 0.48, "r²SCAN": 0.96, "rev-vdW-DF2": 0.6, "PBE0-D3(BJ)": 0.45}}, "barrier_eV": {"r²SCAN+rVV10": 0.81, "r²SCAN": 0.81, "rev-vdW-DF2": 0.85, "PBE0-D3(BJ)": 0.78}, "r²SCAN+rVV10": {"zero-point_energies_to_add_eV": {"before the top": 0.12, "top": 0.13, "products": 0.18}, "top's_imaginary_wavenumber_with_the_rest_of_the_film_held_per_cm": 139, "bare_film": {"M's_neighbours_Å": "O 1.84, O 1.94, O 1.96, O 2.01, O 2.04, O 2.19", "X's_neighbours_Å": "Ta 1.84, Ta 1.98", "angles_at_X_from_M_degrees": [141], "distances_Å": {"M–X": 1.84}, "Bader_charges": {"M": 2.98, "X": -1.14}, "gap_at_Γ_eV": {"r²SCAN+rVV10": 3.7, "PBE0-D3(BJ)": 5.52}}, "before the top": {"distances_Å": {"M–X": 1.85, "M–Y": 3.43, "Y–H": 1.35, "X–H": 3.97}, "Bader_charges": {"M": 2.99, "X": -1.14, "Y": 0.08, "H": 0.03}, "Y's_neighbours_Å": "H 1.35, H 1.35, Ta 2.69", "other_bonds_changed": {"made": {"Ta–S(Y)": 1}}, "gap_at_Γ_eV": {"r²SCAN+rVV10": 3.07, "PBE0-D3(BJ)": 4.74}}, "top": {"distances_Å": {"M–X": 2.02, "M–Y": 3.13, "Y–H": 2.23, "X–H": 0.99}, "Bader_charges": {"M": 3.0, "X": -1.28, "Y": -0.42, "H": 0.64}, "other_bonds_changed": {"made": {"Ta–S(Y)": 1}}, "gap_at_Γ_eV": {"r²SCAN+rVV10": 2.61, "PBE0-D3(BJ)": 4.16}}, "products": {"distances_Å": {"M–X": 2.04, "M–Y": 2.7, "Y–H": 3.11, "X–H": 0.98}, "Bader_charges": {"M": 2.94, "X": -1.28, "Y": -0.39, "H": 0.66}, "Y's_neighbours_Å": "H 1.35, Ta 2.63, Ta 2.70", "other_bonds_changed": {"made": {"Ta–S(Y)": 1}}, "gap_at_Γ_eV": {"r²SCAN+rVV10": 2.67, "PBE0-D3(BJ)": 4.28}}, "atoms_about_M_at_the_top_Å": "Ta(M) 0.00 0.00 0.00; O -0.02 -0.86 -1.72; O -1.67 0.84 -0.49; O 1.71 -0.96 0.41; O(X) -1.09 -0.75 1.52; O 0.65 1.33 1.40; O 1.16 1.39 -1.05; H(H) -1.39 -1.62 1.14; S(Y) -0.09 -3.13 0.14; O 0.85 -2.16 2.92; Ta -0.80 -1.33 3.52; O -1.95 -2.82 -1.76; O 0.18 0.30 3.89; H 0.21 -3.72 1.31; O -1.99 -2.84 2.72; O -2.38 -0.32 3.97; Ta -2.18 -4.24 -0.56; O -3.60 -3.35 0.52; O -0.66 -5.62 -0.90", "rates": {"25 °C": {"log10_prefactor_per_s": 12.3, "log10_rate_once_there_per_s": -1.4, "log10_rate_at_1_bar_per_s": -10.3, "its_range_over_the_methods": [-18.3, -9.5], "free_energy_of_reaction_eV": 1.15}, "400 °C": {"log10_prefactor_per_s": 12.5, "log10_rate_once_there_per_s": 6.5, "log10_rate_at_1_bar_per_s": -2.2, "its_range_over_the_methods": [-5.8, -1.8], "free_energy_of_reaction_eV": 1.81}, "900 °C": {"log10_prefactor_per_s": 12.6, "log10_rate_once_there_per_s": 9.2, "log10_rate_at_1_bar_per_s": 0.7, "its_range_over_the_methods": [-1.3, 0.9], "free_energy_of_reaction_eV": 2.63}}}, "doubts": ["Some of these results are doubtful; see the notes after them."], "notes_on_the_results": {"doubts": ["The path's own end is only 0.14 eV under its top, so the way on to the products' lowest form may pass higher."]}}, {"cell": 1, "atoms_M_and_X": [95, 71], "chosen_for": "being typical", "outcome": "The path has one saddle. The barrier counts from another minimum of the molecule's, which lies 0.14 eV under the path's start. M and X stay bonded in the products.", "over_the_free_gas_and_the_bare_film_eV": {"before the top": {"r²SCAN+rVV10": 1.68, "r²SCAN": 2.12, "rev-vdW-DF2": 1.79, "PBE0-D3(BJ)": 1.57}, "top": {"r²SCAN+rVV10": 2.21, "r²SCAN": 2.65, "rev-vdW-DF2": 2.32, "PBE0-D3(BJ)": 2.12}, "products": {"r²SCAN+rVV10": 1.6, "r²SCAN": 2.05, "rev-vdW-DF2": 1.7, "PBE0-D3(BJ)": 1.5}}, "barrier_eV": {"r²SCAN+rVV10": 0.54, "r²SCAN": 0.53, "rev-vdW-DF2": 0.52, "PBE0-D3(BJ)": 0.56}, "r²SCAN+rVV10": {"zero-point_energies_to_add_eV": {"before the top": 0.15, "top": 0.05, "products": 0.2}, "top's_imaginary_wavenumber_with_the_rest_of_the_film_held_per_cm": 563, "bare_film": {"M's_neighbours_Å": "O 1.79, O 1.90, O 1.96, O 1.98, O 2.07, O 2.69", "X's_neighbours_Å": "Ta 1.90, Ta 1.92", "angles_at_X_from_M_degrees": [141], "distances_Å": {"M–X": 1.9}, "Bader_charges": {"M": 2.9, "X": -1.15}, "gap_at_Γ_eV": {"r²SCAN+rVV10": 3.7, "PBE0-D3(BJ)": 5.52}}, "before the top": {"distances_Å": {"M–X": 1.9, "M–Y": 2.46, "Y–H": 1.37, "X–H": 2.91}, "Bader_charges": {"M": 2.86, "X": -1.15, "Y": -0.06, "H": 0.19}, "Y's_neighbours_Å": "H 1.34, H 1.37, Ta 2.46, Ta 2.66", "other_bonds_changed": {"made": {"O–Ta": 1, "Ta–S(Y)": 1}}, "gap_at_Γ_eV": {"r²SCAN+rVV10": 3.54, "PBE0-D3(BJ)": 5.26}}, "top": {"distances_Å": {"M–X": 1.99, "M–Y": 2.53, "Y–H": 1.5, "X–H": 1.33}, "Bader_charges": {"M": 2.87, "X": -1.19, "Y": -0.41, "H": 0.37}, "other_bonds_changed": {"made": {"O–Ta": 1, "Ta–S(Y)": 1}}, "gap_at_Γ_eV": {"r²SCAN+rVV10": 3.47, "PBE0-D3(BJ)": 5.18}}, "products": {"distances_Å": {"M–X": 2.07, "M–Y": 2.46, "Y–H": 2.53, "X–H": 0.99}, "Bader_charges": {"M": 2.84, "X": -1.3, "Y": -0.53, "H": 0.67}, "Y's_neighbours_Å": "H 1.36, Ta 2.46, Ta 2.60, Ta 3.11", "other_bonds_changed": {"made": {"O–Ta": 1, "Ta–S(Y)": 1}}, "gap_at_Γ_eV": {"r²SCAN+rVV10": 2.97, "PBE0-D3(BJ)": 4.59}}, "atoms_about_M_at_the_top_Å": "Ta(M) 0.00 0.00 0.00; O 0.06 0.53 -1.81; O 1.80 0.72 -0.09; O -0.52 1.83 0.57; O(X) 0.94 -1.71 0.39; O -1.68 -0.50 1.01; H(H) -0.05 -2.22 -0.33; S(Y) -1.17 -1.85 -1.26; O 0.15 0.27 2.52; H -0.24 -1.84 -2.26; Ta -1.60 1.23 2.18; O 3.41 -1.03 1.09; Ta 2.39 -2.69 1.22; O 1.66 -2.29 2.88; O -3.56 -2.02 0.39; O -1.85 -0.75 -3.64; O -1.17 -4.14 0.41; O 2.97 -3.43 -0.55; O -0.23 -3.90 -2.74; Ta -1.52 -4.40 -1.45; O -3.26 -3.30 -2.14", "rates": {"25 °C": {"log10_prefactor_per_s": 14.5, "log10_rate_once_there_per_s": 5.4, "log10_rate_at_1_bar_per_s": -34.0, "its_range_over_the_methods": [-41.4, -32.5], "free_energy_of_reaction_eV": 2.3}, "400 °C": {"log10_prefactor_per_s": 13.7, "log10_rate_once_there_per_s": 9.7, "log10_rate_at_1_bar_per_s": -13.0, "its_range_over_the_methods": [-16.2, -12.3], "free_energy_of_reaction_eV": 2.99}, "900 °C": {"log10_prefactor_per_s": 13.5, "log10_rate_once_there_per_s": 11.2, "log10_rate_at_1_bar_per_s": -5.6, "its_range_over_the_methods": [-7.5, -5.2], "free_energy_of_reaction_eV": 3.88}}}}, {"cell": 3, "atoms_M_and_X": [88, 32], "chosen_for": "being typical", "outcome": "The path has one saddle. The molecule rests on another atom than M, and the barrier includes its move from there, where it may split more easily. M and X stay bonded in the products.", "over_the_free_gas_and_the_bare_film_eV": {"before the top": {"r²SCAN+rVV10": 0.94, "r²SCAN": 1.38, "rev-vdW-DF2": 1.1, "PBE0-D3(BJ)": 0.88}, "top": {"r²SCAN+rVV10": 2.49, "r²SCAN": 2.95, "rev-vdW-DF2": 2.51, "PBE0-D3(BJ)": 2.51}, "products": {"r²SCAN+rVV10": 0.88, "r²SCAN": 1.35, "rev-vdW-DF2": 0.99, "PBE0-D3(BJ)": 0.87}}, "barrier_eV": {"r²SCAN+rVV10": 1.55, "r²SCAN": 1.56, "rev-vdW-DF2": 1.4, "PBE0-D3(BJ)": 1.63}, "r²SCAN+rVV10": {"zero-point_energies_to_add_eV": {"before the top": 0.15, "top": 0.04, "products": 0.17}, "top's_imaginary_wavenumber_with_the_rest_of_the_film_held_per_cm": 643, "bare_film": {"M's_neighbours_Å": "O 1.91, O 1.93, O 1.94, O 2.02, O 2.08, O 2.14", "X's_neighbours_Å": "Ta 1.80, Ta 2.02", "angles_at_X_from_M_degrees": [167], "distances_Å": {"M–X": 2.02}, "Bader_charges": {"M": 2.99, "X": -1.13}, "gap_at_Γ_eV": {"r²SCAN+rVV10": 3.66, "PBE0-D3(BJ)": 5.48}}, "before the top": {"distances_Å": {"M–X": 2.01, "M–Y": 3.55, "Y–H": 1.34, "X–H": 3.14}, "Bader_charges": {"M": 2.99, "X": -1.12, "Y": 0.04, "H": -0.03}, "Y's_neighbours_Å": "H 1.34, H 1.34, Ta 2.67", "other_bonds_changed": {"made": {"Ta–S(Y)": 1}}, "gap_at_Γ_eV": {"r²SCAN+rVV10": 3.46, "PBE0-D3(BJ)": 5.12}}, "top": {"distances_Å": {"M–X": 2.2, "M–Y": 2.59, "Y–H": 1.8, "X–H": 1.15}, "Bader_charges": {"M": 2.89, "X": -1.2, "Y": -0.36, "H": 0.5}, "gap_at_Γ_eV": {"r²SCAN+rVV10": 2.75, "PBE0-D3(BJ)": 4.34}}, "products": {"distances_Å": {"M–X": 2.3, "M–Y": 2.61, "Y–H": 3.79, "X–H": 0.99}, "Bader_charges": {"M": 2.89, "X": -1.25, "Y": -0.42, "H": 0.66}, "Y's_neighbours_Å": "H 1.34, Ta 2.58, Ta 2.61, Ta 3.13", "other_bonds_changed": {"made": {"O–Ta": 2, "Ta–S(Y)": 1}, "parted": {"O–Ta": 1}}, "gap_at_Γ_eV": {"r²SCAN+rVV10": 3.07, "PBE0-D3(BJ)": 4.72}}, "atoms_about_M_at_the_top_Å": "Ta(M) 0.00 0.00 0.00; O -0.09 -1.53 1.01; O 1.93 0.02 -0.61; O -1.80 -0.28 -1.08; O 1.25 1.22 1.20; O -1.10 1.08 1.48; O(X) 0.07 1.50 -1.61; H(H) 0.35 0.54 -2.18; S(Y) 0.47 -1.25 -2.22; H 1.73 -1.44 -1.82; Ta -0.56 3.12 -2.32; O -1.40 -0.86 -3.96; O -0.77 4.20 -0.69; O -0.79 2.40 -4.11; O 2.19 -3.45 -2.68; O 1.03 4.05 -2.76", "rates": {"25 °C": {"log10_prefactor_per_s": 14.5, "log10_rate_once_there_per_s": -11.7, "log10_rate_at_1_bar_per_s": -38.4, "its_range_over_the_methods": [-46.1, -38.4], "free_energy_of_reaction_eV": 1.55}, "400 °C": {"log10_prefactor_per_s": 13.7, "log10_rate_once_there_per_s": 2.1, "log10_rate_at_1_bar_per_s": -14.7, "its_range_over_the_methods": [-18.1, -14.7], "free_energy_of_reaction_eV": 2.23}, "900 °C": {"log10_prefactor_per_s": 13.5, "log10_rate_once_there_per_s": 6.9, "log10_rate_at_1_bar_per_s": -6.4, "its_range_over_the_methods": [-8.4, -6.4], "free_energy_of_reaction_eV": 3.08}}}}, {"cell": 3, "atoms_M_and_X": [92, 39], "chosen_for": "being typical", "outcome": "By DFT, the molecule splits at another bond first, so only these products are given, as DFT relaxed them from the potential's. M and X stay bonded in the products.", "over_the_free_gas_and_the_bare_film_eV": {"products": {"r²SCAN+rVV10": 1.35, "r²SCAN": 1.81, "rev-vdW-DF2": 1.46, "PBE0-D3(BJ)": 1.23}}, "r²SCAN+rVV10": {"zero-point_energies_to_add_eV": {"products": 0.21}, "bare_film": {"M's_neighbours_Å": "O 1.84, O 1.87, O 1.97, O 1.99, O 2.12, O 2.23", "X's_neighbours_Å": "Ta 1.87, Ta 1.99", "angles_at_X_from_M_degrees": [135], "distances_Å": {"M–X": 1.87}, "Bader_charges": {"M": 2.94, "X": -1.16}, "gap_at_Γ_eV": {"r²SCAN+rVV10": 3.66, "PBE0-D3(BJ)": 5.48}}, "products": {"distances_Å": {"M–X": 2.08, "M–Y": 2.64, "Y–H": 2.41, "X–H": 1.0}, "Bader_charges": {"M": 2.91, "X": -1.3, "Y": -0.42, "H": 0.66}, "Y's_neighbours_Å": "H 1.33, Ta 2.62, Ta 2.64, Ta 3.05", "other_bonds_changed": {"made": {"O–Ta": 1, "Ta–S(Y)": 1}, "parted": {"O–Ta": 1}}, "gap_at_Γ_eV": {"r²SCAN+rVV10": 3.15, "PBE0-D3(BJ)": 4.79}}, "atoms_about_M_in_the_products_Å": "Ta(M) 0.00 0.00 0.00; O -1.17 0.63 1.27; O 0.72 1.85 -0.22; O -0.51 -1.73 1.01; O(X) -1.24 0.71 -1.51; O 1.63 -0.68 1.13; O 1.56 -0.09 -1.44; H(H) -2.05 0.14 -1.63; S(Y) -0.76 -1.89 -1.67; H -0.12 -1.30 -2.67; O -3.13 -1.35 0.57; O 0.46 1.88 -2.99; O -3.56 1.32 0.58; Ta -1.46 2.32 -2.74; O 1.59 -2.90 -2.40; O -1.37 -3.88 -0.11; O -3.53 -0.35 -2.16; O -3.18 2.40 -1.64; Ta 0.44 -4.19 -1.28; O -1.65 -1.00 -4.35; Ta -4.52 0.94 -1.20; Ta -3.19 -1.82 -3.52; O -3.33 -3.17 -2.25; O -2.54 1.61 -4.18", "rates": {"25 °C": {"free_energy_of_reaction_eV": 2.06}, "400 °C": {"free_energy_of_reaction_eV": 2.76}, "900 °C": {"free_energy_of_reaction_eV": 3.65}}}}, {"cell": 3, "atoms_M_and_X": [95, 59], "chosen_for": "low products", "outcome": "The path has one saddle. The molecule rests on another atom than M, and the barrier includes its move from there, where it may split more easily. M and X stay bonded in the products.", "over_the_free_gas_and_the_bare_film_eV": {"before the top": {"r²SCAN+rVV10": 0.11, "r²SCAN": 0.57, "rev-vdW-DF2": 0.21, "PBE0-D3(BJ)": 0.12}, "top": {"r²SCAN+rVV10": 3.69, "r²SCAN": 4.18, "rev-vdW-DF2": 3.51, "PBE0-D3(BJ)": 3.76}, "products": {"r²SCAN+rVV10": -0.15, "r²SCAN": 0.32, "rev-vdW-DF2": 0.01, "PBE0-D3(BJ)": -0.19}}, "barrier_eV": {"r²SCAN+rVV10": 3.58, "r²SCAN": 3.6, "rev-vdW-DF2": 3.3, "PBE0-D3(BJ)": 3.64}, "r²SCAN+rVV10": {"zero-point_energies_to_add_eV": {"before the top": 0.09, "top": 0.03, "products": 0.17}, "top's_imaginary_wavenumber_with_the_rest_of_the_film_held_per_cm": 1621, "bare_film": {"M's_neighbours_Å": "O 1.85, O 1.92, O 1.94, O 1.98, O 2.02, O 2.10", "X's_neighbours_Å": "Ta 1.87, Ta 1.94", "angles_at_X_from_M_degrees": [133], "distances_Å": {"M–X": 1.94}, "Bader_charges": {"M": 3.0, "X": -1.15}, "gap_at_Γ_eV": {"r²SCAN+rVV10": 3.66, "PBE0-D3(BJ)": 5.48}}, "before the top": {"distances_Å": {"M–X": 1.95, "M–Y": 3.63, "Y–H": 1.35, "X–H": 3.82}, "Bader_charges": {"M": 2.99, "X": -1.14, "Y": -0.28, "H": 0.1}, "Y's_neighbours_Å": "H 1.35, H 1.39, Ta 2.61", "other_bonds_changed": {"made": {"O–Ta": 1, "Ta–S(Y)": 1}}, "gap_at_Γ_eV": {"r²SCAN+rVV10": 3.53, "PBE0-D3(BJ)": 5.22}}, "top": {"distances_Å": {"M–X": 2.01, "M–Y": 3.0, "Y–H": 1.77, "X–H": 1.42}, "Bader_charges": {"M": 2.96, "X": -1.16, "Y": -0.28, "H": 0.35}, "other_bonds_changed": {"made": {"Ta–S(Y)": 1}}, "gap_at_Γ_eV": {"r²SCAN+rVV10": 2.99, "PBE0-D3(BJ)": 4.66}}, "products": {"distances_Å": {"M–X": 2.22, "M–Y": 2.69, "Y–H": 4.36, "X–H": 0.98}, "Bader_charges": {"M": 2.94, "X": -1.26, "Y": -0.52, "H": 0.66}, "Y's_neighbours_Å": "H 1.34, Ta 2.58, Ta 2.69", "other_bonds_changed": {"made": {"Ta–S(Y)": 1}}, "gap_at_Γ_eV": {"r²SCAN+rVV10": 2.73, "PBE0-D3(BJ)": 4.3}}, "atoms_about_M_at_the_top_Å": "Ta(M) 0.00 0.00 0.00; O 0.15 1.90 -0.32; O 0.79 0.37 1.74; O -1.64 -0.89 0.66; O 1.48 -0.02 -1.32; O(X) -1.30 0.15 -1.53; O 0.75 -1.88 -0.06; H(H) -1.81 1.03 -0.54; H -1.48 1.11 2.00; S(Y) -2.26 1.68 1.04; O 0.26 -1.81 -2.86; Ta -1.65 -1.50 -2.63; Ta -3.47 -0.38 0.28; O -1.59 2.62 -2.53; O -3.36 -1.41 -1.60; O -3.71 1.23 -0.98; O -1.86 4.01 -0.57; O -1.36 -0.24 -4.25; O -4.27 -0.14 1.95; Ta -3.37 2.92 -1.78", "rates": {"25 °C": {"log10_prefactor_per_s": 13.7, "log10_rate_once_there_per_s": -46.8, "log10_rate_at_1_bar_per_s": -58.5, "its_range_over_the_methods": [-66.7, -55.5], "free_energy_of_reaction_eV": 0.52}, "400 °C": {"log10_prefactor_per_s": 13.3, "log10_rate_once_there_per_s": -13.5, "log10_rate_at_1_bar_per_s": -23.6, "its_range_over_the_methods": [-27.2, -22.3], "free_energy_of_reaction_eV": 1.18}, "900 °C": {"log10_prefactor_per_s": 13.2, "log10_rate_once_there_per_s": -2.2, "log10_rate_at_1_bar_per_s": -11.6, "its_range_over_the_methods": [-13.6, -10.8], "free_energy_of_reaction_eV": 2.01}}}, "doubts": ["Some of these results are doubtful; see the notes after them."], "notes_on_the_results": {"doubts": ["The path's stretches weren't all joined by saddles' own descents, so it may have a further hump."]}}], "run_times": ["r²SCAN+rVV10 relaxation of the film alone, in VASP, 3 runs (105 atoms): 464 to 549 s each on 16 vCPUs (AMD EPYC).", "a search for the reaction's paths with the learned potential PET-MAD and D3(BJ), 3 runs (108 atoms): 4,155 to 8,132 s each on 8 vCPUs (AMD EPYC, Intel Xeon).", "r²SCAN+rVV10 search for the saddle and its two sides, in VASP, with the learned potential PET-MAD choosing the steps, 6 runs (108 atoms): 2,815 to 19,993 s each on 16 vCPUs (AMD EPYC, Intel Xeon).", "r²SCAN+rVV10 relaxation of the products, in VASP, with the learned potential PET-MAD choosing the steps, 6 runs (108 atoms): 423 to 1,441 s each on 16 vCPUs (AMD EPYC, Intel Xeon).", "single points in r²SCAN+rVV10, then rev-vdW-DF2, then r²SCAN, then PBE0-D3(BJ), in VASP, 18 runs (3 to 108 atoms): 213 to 6,426 s each on 16 vCPUs (AMD EPYC, Intel Xeon).", "r²SCAN+rVV10 vibrations of the reacting atoms, by finite differences, in VASP, 22 runs (105 to 108 atoms): 922 to 5,462 s each on 16 vCPUs (AMD EPYC, Intel Xeon).", "r²SCAN+rVV10 single points with no spin, opposed spins and as a triplet, in VASP, 11 runs (108 atoms): 1,024 to 5,380 s each on 16 vCPUs (AMD EPYC, Intel Xeon).", "r²SCAN+rVV10 relaxation of the film once the gas is taken out, in VASP, with the learned potential PET-MAD choosing the steps, 6 runs (105 atoms): 513 to 1,471 s each on 16 vCPUs (AMD EPYC, Intel Xeon).", "r²SCAN+rVV10 relaxation and vibrations of the free gas, in VASP (3 atoms): 383 s on 16 vCPUs (AMD EPYC)."]}